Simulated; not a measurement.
{"formula": "Co2Pd2Pt5", "space_group": "P-1", "property": "magnetic ground state among collinear orders", "method": {"name": "r²SCAN", "program": "dft", "known_error": "On metals of V to Ni other than oxides and halides in our tests, it told rightly whether a magnet has a net moment or is an antiferromagnet in 82 of 96, made strong magnets' net moments 14% too large on average, and gave moments to 13 of 22 that have no magnetic order. Its competing phases and elements may have used any of our builds. Put on one zero, their energies agreed within 0.13 meV per atom in nine of ten, but about one magnetic run in fifty ended in another state."}, "notes": ["The moments are spins alone, and a site's is that within a sphere whose radius is about 0.4 of its atom's shortest bond.", "A label such as Pt1 counts that element's sites, in the structure's order.", "The values with spin–orbit coupling rest on a further run, with no atom moved and the spins started along c. All the others leave it out.", "Moments that are too large can reverse the polarisation's sign, as they do in iron.", "r²SCAN puts the magnetic metals Cr, Fe and Co too low in energy beside many of their compounds, so one that has been made can seem unstable, most of all where that element is among its competing phases.", "In our tests r²SCAN made most magnetic metals' net moments too large, a few by over half. A weak moment can be several times too large, and even a large one may not be real."], "caution": "Some of these results are doubtful; see the notes after them.", "values": {"magnetic_order": "ferromagnetic", "kind_of_order_is_decided_in_this_method": true, "net_moment_μB_per_formula_unit": 6.84, "magnetisation_T": 0.61, "site_moments_μB": {"Co": 2.3, "Pd": 0.32, "Pt1": 0.34, "Pt2": 0.39, "Pt3": 0.4}, "spin_polarisation_at_fermi_level_percent": -48, "with_spin_orbit": {"sizes_of_spin_moments_μB": {"Co": 2.28, "Pd": 0.29, "Pt": 0.35}, "net_spin_moment_μB_per_formula_unit": 6.62}, "without_it_on_the_same_k_points": {"sizes_of_spin_moments_μB": {"Co": 2.3, "Pd": 0.33, "Pt": 0.39}, "net_spin_moment_μB_per_formula_unit": 6.9}, "list_of_orders": [{"order": "parallel spins", "energy_meV_per_magnetic_atom": 0}, {"order": "spins opposed in none of the Co–Co pairs at 2.64 Å, none at 3.86 Å, none at 4.71 Å and all at 4.80 Å", "energy_meV_per_magnetic_atom": 33}, {"order": "spins opposed in none of the Co–Co pairs at 2.64 Å, none at 3.86 Å, half at 4.71 Å and none at 4.80 Å", "energy_meV_per_magnetic_atom": 46}, {"order": "spins opposed in none of the Co–Co pairs at 2.64 Å, none at 3.86 Å, all at 4.71 Å and none at 4.80 Å", "energy_meV_per_magnetic_atom": 76}, {"order": "spins opposed in all of the Co–Co pairs at 2.64 Å, none at 3.86 Å, half at 4.71 Å and none at 4.80 Å", "energy_meV_per_magnetic_atom": 115}]}, "structure": {"cell": {"a": 4.743, "b": 4.743, "c": 7.224, "alpha": 109.45, "beta": 89.59, "gamma": 119.9}, "sites": [["Co", "2i", 0.11, 0.8936, 0.3394], ["Pd", "2i", 0.3292, 0.6653, 0.0013], ["Pt", "1a", 0, 0, 0], ["Pt", "2i", 0.2173, 0.7821, 0.6623], ["Pt", "2i", 0.4541, 0.565, 0.3379]], "relaxed_in": "r²SCAN", "starting_structure": "a calculated one from the Alexandria database"}, "ground_state": {"method": "r²SCAN", "program": "dft", "energy_above_hull_meV_per_atom": 55}, "notes_on_the_results": {"notes": ["By their coarse meshes of k-points, the list's energies can be several meV off.", "The polarisation is averaged over about 0.1 eV, and is negative since it favours the minority spin.", "This is the lowest state found from 19 collinear starts. The list's distances and energies, per Co, are from rougher runs with fewer k-points, on the structure relaxed from parallel spins. With the two compared states relaxed and with the full k-points, the best other state lies 32 meV per Co higher. The list leaves out further states, from +81 up."]}}